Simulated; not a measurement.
{"formula": "SrRuB", "space_group": "P4/nmm", "property": "plasma frequency and Fermi velocity", "method": {"name": "r²SCAN+rVV10", "program": "The DFT code and BoltzTraP2 26.3.1", "known_error": "In our tests on 28 metals, its plasma frequencies missed the measured ones by 13% in the median and were mostly too high, most of all in the magnets Fe and FeSn, at 1.7 and 2.6 times the measured."}, "notes": ["BoltzTraP2 interpolated the bands from 207 irreducible k-points. The sums over the Fermi surface are at 300 K, without spin–orbit coupling. The plasma frequency is Drude's, unscreened. All electrons are taken to have one mean free path λ, which isn't calculated. Correlations that make electrons heavier are left out.", "These are the figures of the magnetic order that is given, and can change much with that order."], "structure": {"origin_choice": 2, "cell": {"a": 4.023, "c": 8.672}, "sites": [["Sr", "2c", 0.25, 0.25, 0.2845], ["Ru", "2a", 0.75, 0.25, 0], ["B", "2c", 0.25, 0.25, 0.9306]], "relaxed_in": "r²SCAN+rVV10", "starting_structure": "a calculated one, made by putting other elements into a structure from the Materials Project or the Crystallography Open Database and relaxing it with the learned potential PET-OMat"}, "values": {"plasma_frequency_eV": 2.78, "rms_fermi_velocity_1e5_m_per_s": 3.5, "resistivity_times_mean_free_path_1e-16_ohm_m2": 23.3, "lowest_plasma_frequency_eV": 0.93, "highest_plasma_frequency_eV": 3.34, "resistivity_times_mean_free_path_along_best_axis_1e-16_ohm_m2": 16.3, "resistivity_times_mean_free_path_along_worst_axis_1e-16_ohm_m2": 171}, "ground_state": {"method": "r²SCAN+rVV10", "program": "dft", "energy_above_hull_meV_per_atom": null, "magnetic_order": "antiferromagnetic"}, "notes_on_the_results": {"notes": ["The plasma frequency is 3.34 eV in the ab plane and 0.93 along c, with a root mean square of 2.78. On their own k-mesh, these sums have 0.56 states per eV and atom at the Fermi level.", "The resistivity times λ is 16.3 × 10⁻¹⁶ Ω m² in the ab plane and 171 along c, with a harmonic mean of 23.3.", "The remaining notes are on the crystal's structure and ground state.", "The spin density's absolute value adds up to 0.24 μB per formula unit, and the moments within atomic spheres, without their signs, to 0.02. Before it's relaxed, this state lies 2.2 meV per atom below the one without spin, and 2.1 on a finer k-mesh. DFT often gives a metal weak moments that the real one lacks, so this one's may not be real.", "The energy above the hull has no value, since the competing phases weren't searched for spins that no one atom holds, which could lower them too."]}, "run_times": {"this_property": ["r²SCAN+rVV10 single point with band energies, 2 runs (12 atoms, 288 k-points, spin-polarised): 80 s (bands at 40 k-points) and 2.0 min (bands at 90 k-points) on 4 vCPUs (Intel Xeon).", "r²SCAN+rVV10 single point with band energies, 3 runs (12 atoms, 288 k-points, spin-polarised): from 42 s to 2.1 min (both of those: bands at 320 k-points) on 16 vCPUs (Intel Xeon), summing to 3.6 min.", "BoltzTraP2, band interpolation and Boltzmann transport, 3 runs (12 atoms, 16 bands): from 5 s (40 irreducible k-points) to 7 s (207 irreducible k-points) on 4 vCPUs, summing to 18 s.", "Together these used 73 vCPU-minutes."]}}